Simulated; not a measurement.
{"formula": "Ca4AgBi", "space_group": "C2/c", "property": "relaxed structure and formation energy", "method": {"name": "r²SCAN", "program": "our DFT code", "known_error": "On alloys and other crystals with few anions or none in our tests, it missed measured formation enthalpies by 0.05 eV per atom and volumes by 1.5% on average. Its competing phases and elements may have used any of our builds. Put on one zero, their energies agreed within 0.13 meV per atom in nine of ten, but about one magnetic run in fifty ended in another state."}, "notes": ["A learned potential took the relaxation's first steps, and DFT finished it. No distortion of lower symmetry was looked for, except any that an order of spins or orbitals brings, so the crystal may be unstable against one.", "The values with spin–orbit coupling rest on a further run, with no atom moved and the spins started along c. All the others leave it out. In our tests on six compounds, our DFT code and VASP differed by 0.01 eV per atom on average in the coupling's effect on the formation energy.", "The hull is built from a list of measured and predicted phases of these elements, in the same method. Most of those were relaxed by a learned potential and then loosely by DFT, which in a few left the potential's cell as it was.", "In our tests the cohesive energies of 22 transition metals missed by 0.4 eV per atom on average, and a compound carries its elements' errors in proportion.", "Without spin–orbit coupling, which lowers free atoms of Tl, Pb, Bi and Po, the cohesive energy is too high.", "The states at the Fermi level are averaged over about 0.1 eV.", "A label such as Ca1 counts that element's sites, in the structure's order.", "The formation energy is relative to fcc Ca, fcc Ag and rhombohedral Bi.", "Our list of phases has no other structure of this formula, so none was compared.", "r²SCAN can give a metal moments that are too large, or that the real one lacks, and can choose the wrong order."], "caution": "Some of these results are doubtful; see the notes after them.", "structure": {"cell": {"a": 9.961, "b": 14.143, "c": 6.842, "beta": 122.58}, "sites": [["Ca", "8f", 0.1214, 0.1772, 0.0973], ["Ca", "8f", 0.2054, 0.4396, 0.2832], ["Ag", "4e", 0, 0.0022, 0.25], ["Bi", "4e", 0, 0.6354, 0.25]], "relaxed_in": "r²SCAN", "before_relaxation": {"source": "a calculated one from the Alexandria database", "space_group": "C2/c", "cell": {"a": 9.85, "b": 14.238, "c": 6.618, "beta": 119.29}, "sites": [["Ca", "8f", 0.1202, 0.1769, 0.0906], ["Ca", "8f", 0.205, 0.434, 0.2976], ["Ag", "4e", 0, 0.001, 0.25], ["Bi", "4e", 0, 0.6337, 0.25]]}}, "values": {"formation_energy_eV_per_atom": -0.487, "energy_above_hull_meV_per_atom": 94, "cohesive_energy_eV_per_atom": 2.73, "band_gap_eV": 0.0, "states_at_fermi_level_per_eV_per_atom": 0.46, "unenhanced_sommerfeld_coefficient_mJ_per_K2_per_mol_of_atoms": 1.08, "density_g_per_cm3": 3.9, "volume_Å3_per_atom": 33.84, "magnetic_order": "ferromagnetic", "kind_of_order_is_decided_in_this_method": false, "net_moment_μB_per_formula_unit": 0.44, "formation_energy_with_spin_orbit_eV_per_atom": -0.476, "band_gap_with_spin_orbit_eV": 0.0, "states_at_fermi_level_with_spin_orbit_per_eV_per_atom": 0.49, "dimensions_of_bonding": 3, "is_polar": false, "nearest_neighbours_Å": {"Ca–Ag": 3.07, "Ca–Bi": 3.25}, "neighbours": {"Ca1": "2 Ag at 3.17 and 3.23 Å, 2 Bi at 3.32 and 3.38 Å and 7 Ca at 3.66 to 4.03 Å", "Ca2": "2 Ag at 3.07 and 3.19 Å, 2 Bi at 3.25 and 3.38 Å and 7 Ca at 3.66 to 3.97 Å", "Ag": "8 Ca at 3.07 to 3.23 Å and 2 Ag at 3.42 Å", "Bi": "8 Ca (2 at 3.25, 2 at 3.32 and 4 at 3.38 Å)"}, "lowest_mixture_of_other_formulas": [{"formula": "Ca2Bi", "space_group": "I4/mmm", "share_of_atoms": 0.5, "formation_energy_eV_per_atom": -0.932, "structure_is_from": "the Materials Project"}, {"formula": "Ca5Ag3", "space_group": "I4/mcm", "share_of_atoms": 0.333, "formation_energy_eV_per_atom": -0.257, "structure_is_from": "the Materials Project"}, {"formula": "Ca3Ag", "space_group": "Pnma", "share_of_atoms": 0.167, "formation_energy_eV_per_atom": -0.178, "structure_is_by_analogy": true}], "energy_above_that_mixture_meV_per_atom": 94}, "notes_on_the_results": {"notes": ["The magnetic order is undecided, since no order with opposed spins was tried."]}, "run_times": {"relaxation_and_ground_state": ["The learned potential PET-MAD, first guess at the structure, which DFT may not use (12 atoms): 11 s on 4 vCPUs (AMD EPYC).", "Our DFT code, r²SCAN single point, 2 runs (12 atoms): 19 s (80 k-points, light settings) and 57 s (24 k-points, spin-polarised) on 4 vCPUs (AMD EPYC).", "Our DFT code, r²SCAN single point, 4 runs (12 atoms): from 10 s (224 k-points) to 55 s (240 k-points, spin-polarised) on 16 vCPUs (AMD EPYC), summing to 93 s.", "Our DFT code, r²SCAN relaxation, 2 runs (12 atoms): 12 s (90 k-points, 4 steps) and 55 s (105 k-points, spin-polarised, 5 steps) on 16 vCPUs (AMD EPYC).", "Our DFT code, r²SCAN single point with band energies (12 atoms, 240 k-points, bands at 180 k-points, spin-polarised): 94 s on 16 vCPUs (AMD EPYC).", "Our DFT code, r²SCAN single point with density of states (12 atoms, 48 k-points, 384-point k-mesh for the density of states, spin-polarised): 44 s on 16 vCPUs (AMD EPYC).", "Our DFT code, r²SCAN+SOC single point with density of states (12 atoms, 48 k-points, 384-point k-mesh for the density of states): 2.0 min on 16 vCPUs (AMD EPYC).", "Together these used 2.0 vCPU-hours."]}}